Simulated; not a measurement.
{"material": "amorphous Ge₁₈As₁₁Te₅₃Se₁₈", "family": "selector and phase-change alloys", "design": {"base": "Te", "second": "Ge", "second_percent": 18, "third": "As", "third_percent": 11, "fourth": "Se", "fourth_percent": 18}, "nominal_atomic_percent": {"As": 11.0, "Ge": 18.0, "Se": 18.0, "Te": 53.0}, "method": "One cell of this glass, which learned potentials quenched from the melt and DFT then relaxed. One cell's values scatter about the glass's. The melts were cooled under a load, which was chosen to bring six trial glasses near their measured densities. So fast a quench leaves more disorder than a real glass has, and the composition may really crystallise or unmix. VASP then calculated the cells in r²SCAN+rVV10 at one k-point, without spin. A cell counts as relaxed if no force is over 0.15 eV/Å. A learned potential proposes how the ions follow a strain or a field, and directions in which it slides are pinned. That can leave one cell's modulus a fifth too high. The moduli are Voigt's averages, an upper bound. Neighbours are counted within 0.4 Å of the sum of their covalent radii but not across four-membered rings, and their means are over the atoms. The mean bond length averages each kind of bond's median. The formation energy is from the elements' crystals and molecules, whose runs had their own cutoff and k-meshes, with no correction. The electrons' responses are plain r²SCAN's. The spectrum is of independent electrons on a finer mesh, with the empty bands raised by HSE06's shift. Tauc's line is fitted where α is 100,000 to 400,000 per cm. The index is at 1550 nm, from that spectrum alone. The index leaves out the defects' absorption, below the Tauc gap or under 0.25 eV in r²SCAN. A nearly gapless cell's index can be a fifth from the others'.", "check_against_measurements": {"summary": "Against measurements on chalcogenide films and glasses, this method's mean error, and its root-mean-square error in a change, were: density 3% low and 4% (32 cases, and 1 with no value); Young's modulus 14% low and 20% (32 cases); index 7% high and 11% (18 cases); dielectric constant κ 4% high and 24% (8 cases, and 2 with no value); Tauc gap 22% low and 29% (27 cases). Over amorphous materials of all sorts, they were 1% high and 2% for 50 bond lengths, and 1% high and 13% for 53 coordination numbers. Between like materials the Tauc gap did no better than predicting no change. There were too few cases to judge dielectric constant κ. No formation energy or thermal conductivity was compared.", "properties": {"density": {"bar": "met", "least_change_taken_as_resolved": "10%"}, "Young's modulus": {"bar": "missed, with an error in a change of 20%, against a bar of 13% and 44% for predicting no change", "least_change_taken_as_resolved": "22%"}, "refractive index": {"bar": "missed, with an error in a change of 11%, against a bar of 3.5% and 22% for predicting no change", "least_change_taken_as_resolved": "13%"}, "mean bond length": {"bar": "missed, with an error in a change of 2.7% among films, against a bar of 2% and 22% for predicting no change", "least_change_taken_as_resolved": "4%"}, "mean coordination number": {"bar": "missed, with an error in a change of 13% (15% among films), against a bar of 10% and 69% for predicting no change", "least_change_taken_as_resolved": "17%"}}, "failed": {"Tauc gap, between like materials": "an error in a change of 29%, against a bar of 9% and 24% for predicting no change"}}, "atoms_in_the_cell": {"As": 10, "Ge": 18, "Se": 18, "Te": 52}, "density_g_per_cm3": 5.041, "youngs_modulus_gpa": 17.926, "mean_coordination": 2.551, "mean_bond_length_angstrom": 2.596, "formation_energy_ev_per_atom": 0.012, "refractive_index": 3.509, "tauc_gap_ev": 1.012, "bulk_modulus_gpa": 13.881, "shear_modulus_gpa": 6.976, "hse06_gap_between_levels_at_gamma_ev": 1.142, "failures": ["It gave no response to a field. The electrons didn't reach self-consistency."], "structure_from_the_learned_potential": {"cubic_cell_side_angstrom": 14.855, "positions_angstrom": {"As": [[6.458, 6.294, 0.816], [0.93, 0.734, 13.725], [5.399, 8.529, 6.252], [14.717, 4.8, 9.798], [13.644, 10.65, 3.138], [3.85, 14.141, 7.917], [0.254, 8.871, 4.093], [8.892, 8.715, 8.239], [10.253, 3.633, 4.366], [7.801, 14.174, 8.612]], "Ge": [[11.928, 2.772, 2.76], [5.985, 11.182, 0.177], [11.864, 0.945, 14.416], [9.64, 13.755, 3.249], [8.314, 3.83, 11.141], [4.615, 12.825, 9.931], [6.729, 1.283, 9.701], [9.473, 7.053, 10.003], [2.555, 11.779, 4.987], [2.964, 3.305, 1.952], [8.837, 13.477, 14.812], [14.581, 8.231, 0.453], [14.008, 6.667, 12.746], [14.451, 3.253, 5.607], [3.054, 3.76, 13.524], [2.097, 10.84, 8.437], [3.063, 13.063, 13.343], [6.079, 14.36, 6.843]], "Se": [[3.281, 10.895, 10.482], [6.845, 12.102, 9.37], [1.173, 7.652, 13.523], [10.074, 12.134, 1.413], [2.667, 14.632, 0.252], [3.867, 11.239, 6.916], [12.625, 6.996, 14.658], [0.574, 12.663, 8.295], [14.81, 2.538, 9.042], [1.34, 4.021, 0.329], [0.721, 7.268, 2.374], [2.355, 9.905, 3.564], [13.989, 3.773, 3.327], [10.66, 8.344, 11.662], [12.793, 0.733, 12.227], [4.961, 13.827, 12.068], [9.539, 0.892, 0.03], [14.294, 4.379, 12.178]], "Te": [[8.131, 8.087, 1.886], [12.739, 2.306, 7.377], [8.756, 12.656, 12.388], [14.269, 10.483, 11.663], [3.626, 5.828, 11.947], [6.77, 1.457, 3.246], [4.152, 6.88, 1.889], [6.587, 12.545, 5.038], [5.365, 7.923, 13.948], [6.87, 1.964, 12.213], [0.212, 5.705, 6.314], [10.21, 1.378, 5.624], [3.44, 7.192, 7.51], [1.959, 1.172, 3.136], [2.28, 1.941, 11.842], [3.577, 4.986, 3.84], [11.901, 13.995, 8.683], [6.326, 8.653, 8.701], [11.173, 5.133, 9.378], [3.477, 10.757, 14.445], [11.799, 11.691, 12.232], [14.112, 10.752, 0.582], [12.15, 0.191, 3.383], [1.952, 2.102, 5.702], [7.466, 10.17, 13.13], [10.951, 1.084, 10.422], [4.951, 2.974, 0.286], [6.32, 13.736, 0.635], [10.847, 11.603, 9.59], [7.38, 6.236, 11.328], [13.446, 14.32, 0.959], [0.13, 12.452, 5.786], [0.816, 13.443, 12.076], [8.987, 7.402, 5.946], [2.498, 4.665, 9.712], [11.049, 12.283, 5.089], [6.413, 10.063, 2.539], [12.314, 6.329, 6.189], [11.31, 9.389, 3.434], [12.08, 3.446, 0.267], [4.156, 13.265, 3.602], [10.802, 4.093, 11.939], [8.085, 3.788, 2.832], [0.996, 8.576, 7.84], [8.94, 11.618, 6.675], [12.253, 8.854, 7.131], [5.706, 1.9, 5.839], [11.966, 6.774, 3.202], [8.347, 3.031, 8.648], [6.53, 6.183, 5.734], [4.303, 1.722, 8.81], [13.015, 8.085, 10.657]]}}, "structure_relaxed_by_dft": {"cubic_cell_side_angstrom": 14.935, "positions_angstrom": {"As": [[6.443, 6.399, 1.211], [0.806, 0.539, 13.686], [5.486, 8.381, 6.304], [0.189, 4.894, 9.758], [13.419, 10.77, 3.001], [4.016, 14.29, 7.859], [0.268, 9.334, 3.951], [9.067, 8.62, 8.161], [10.544, 3.758, 4.535], [7.941, 14.321, 8.714]], "Ge": [[12.113, 2.728, 2.886], [5.883, 11.205, 0.144], [11.889, 0.93, 14.563], [9.714, 13.751, 3.406], [8.446, 3.9, 11.274], [4.718, 12.974, 9.859], [6.885, 1.368, 9.769], [9.637, 7.113, 10.079], [2.386, 12.215, 4.788], [2.988, 3.124, 2.028], [8.872, 13.428, 0.048], [14.518, 8.239, 0.385], [14.204, 6.707, 12.66], [14.608, 3.371, 5.696], [3.091, 3.513, 13.693], [2.166, 11.008, 8.236], [3.089, 13.089, 13.248], [6.289, 14.557, 6.885]], "Se": [[3.406, 10.996, 10.245], [6.953, 12.278, 9.449], [1.192, 7.72, 13.639], [10.036, 12.085, 1.593], [2.493, 14.471, 0.175], [3.799, 11.331, 6.517], [12.72, 6.884, 14.495], [0.636, 12.836, 8.233], [0.171, 2.634, 8.942], [1.333, 3.736, 0.41], [0.37, 7.448, 2.499], [1.981, 10.779, 2.96], [14.361, 3.485, 3.314], [10.824, 8.432, 11.701], [12.84, 0.724, 12.387], [5.014, 13.891, 12.049], [9.573, 0.78, 0.147], [14.608, 4.442, 12.098]], "Te": [[7.807, 8.333, 2.437], [12.856, 2.399, 7.419], [8.889, 12.538, 12.59], [14.488, 10.725, 11.724], [3.75, 5.669, 12.281], [7.176, 1.513, 3.379], [3.966, 6.723, 2.015], [6.753, 12.89, 4.905], [5.484, 7.866, 14.211], [6.989, 1.99, 12.301], [0.307, 5.854, 6.278], [10.364, 1.499, 5.77], [3.467, 7.327, 7.816], [1.676, 1.012, 3.361], [2.218, 1.839, 11.9], [3.493, 4.8, 3.953], [12.063, 14.093, 8.853], [6.522, 8.871, 8.682], [11.332, 5.156, 9.509], [3.461, 10.7, 14.153], [11.851, 11.748, 12.387], [13.834, 10.729, 0.456], [12.257, 0.123, 3.525], [1.841, 1.967, 6.014], [7.526, 9.985, 13.434], [11.078, 1.149, 10.488], [4.977, 2.694, 0.402], [6.322, 13.772, 0.535], [11.055, 11.67, 9.731], [7.521, 6.328, 11.401], [13.507, 14.434, 1.066], [0.012, 12.66, 5.771], [0.905, 13.48, 11.826], [8.977, 6.929, 6.103], [2.848, 4.707, 9.879], [10.974, 12.282, 5.392], [5.847, 10.192, 2.577], [12.429, 6.329, 6.356], [11.206, 9.272, 3.545], [12.134, 3.419, 0.382], [3.825, 14.14, 3.702], [10.933, 4.135, 12.064], [8.409, 3.911, 2.96], [1.035, 8.691, 7.961], [8.527, 11.264, 6.255], [12.212, 9.013, 6.355], [5.959, 2.038, 5.918], [11.276, 6.774, 2.633], [8.577, 3.12, 8.766], [6.433, 5.92, 6.208], [4.434, 1.731, 8.872], [13.187, 8.277, 10.684]]}}, "run_times": ["melt and quench on a learned NEP in LAMMPS, and an anneal on PET-MAD-S 1.6, 6 runs (98 to 102 atoms): 779 to 1,312 s each on 4 vCPUs (AMD EPYC).", "r²SCAN+rVV10 relaxation in VASP, 6 runs (98 to 102 atoms): 653 to 2,266 s each on 16 vCPUs (AMD EPYC, Intel Xeon).", "r²SCAN response to a field in VASP, with no result, 2 runs: 5,026 to 12,415 s each on 16 vCPUs (AMD EPYC, Intel Xeon).", "r²SCAN+rVV10 elastic constants in VASP, 6 runs (98 to 102 atoms): 843 to 1,527 s each on 16 vCPUs (AMD EPYC, Intel Xeon).", "HSE06 levels in VASP, 4 runs (98 to 102 atoms): 166 to 310 s each on 16 vCPUs (AMD EPYC, Intel Xeon).", "r²SCAN optical spectrum in VASP, 4 runs (98 to 102 atoms): 466 to 955 s each on 16 vCPUs (AMD EPYC, Intel Xeon).", "r²SCAN response to a field in VASP, 2 runs (98 to 102 atoms): 1,123 to 3,655 s each on 16 vCPUs (AMD EPYC, Intel Xeon).", "r²SCAN+rVV10 force constants in VASP, 2 runs (98 to 102 atoms): 541 to 807 s each on 16 vCPUs (AMD EPYC, Intel Xeon)."]}